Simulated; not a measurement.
{"material": "amorphous Tb₂Zr₂O₇ on GaN", "family": "amorphous insulators on GaN and silicon carbide", "design": {"channel": "GaN", "host": "Zr", "guest": "Tb", "share": 0.5, "nitrogen": 0}, "what": "one periodic stack of amorphous Tb₂Zr₂O₇ and GaN(0001), with two interfaces", "formula": "Ga120Tb18Zr18H18N120O72", "method": "Quenched from the melt with the learned potential PET-MAD, and partly relaxed in r²SCAN (our DFT code) with the channel's inner planes held. The barriers use this stack's line-up, HSE06 edges for the channel, and dielectric-dependent PBE0 edges for the vibrating glass. The channel is two mirrored halves, whose backs are capped with hydrogen and face each other across a gap.", "check_against_measurements": {"summary": "Barriers for holes were compared with 18 photoemission values from three groups, mostly of simple oxides on GaN. A change of insulator within one group's values was 0.63 eV off, against 1.03 eV for predicting no change, but among the metal oxides alone it was hardly better than predicting no change. Barriers for electrons failed the same check (1.6 eV off, no better than no change), and oxynitrides, the interface's own dipole and the other properties are unchecked.", "properties": {"barrier for holes": {"bar": "missed, with an error in a change of 0.63 eV, where 0.5 was allowed and predicting no change gives 1.03", "least_change_taken_as_resolved": "0.65 eV"}}, "failed": {"barrier for electrons": "an error in a change of 1.63 eV, against a bar of 0.50 and 1.60 for predicting no change"}}, "known_limit": "Against 12 measured cases on GaN and SiC, ten of this method's conduction edges were within about 0.8 eV, as often high as low. MgO's was about 3 eV too low, and that of an oxide of Al and Ti 1.5 eV too high. So a change in the barrier for electrons between insulators was no better than predicting none. Where our DFT code holds a lanthanide's 4f shell in the core, it uses pslibrary's PAW files with an added f projector. That projector was set by agreement with VASP, so a repeat in VASP isn't wholly independent.", "caveats": ["The learned potential treated Tb as Y. DFT has Tb with its 4f shell in the core, so the edges leave out any 4f levels.", "By our own rule, a cell is partly crystallised if its cations' strongest Bragg peak is over half a perfect crystal's. Glassy ones have 0.15 to 0.4 of it, and some lie between.", "The hybrid's gaps of these glasses can miss those of real films by about 2 eV either way. Silica's is 9.9 eV against a measured 8.9 (Afanas'ev and Stesmans, 2000), and MgO's barriers on GaN are 2.3 eV for holes and 0.1 for electrons, against a measured 1.2 and 2.8 (Supardan and colleagues, 2019)."], "against_photoemission": "This very pair wasn't compared. In the check's ZrO₂ on GaN, the insulator's conduction edge over the channel's valence edge is 0.32 eV below one group's measured value, and the barrier for holes is 0.75 eV above one group's measured value. This design may miss by another amount.", "quench_ps": 13.8, "partly_crystallised": false, "strongest_bragg_peak_of_the_cations": 0.325, "barriers_ev": {"electrons": 1.541, "holes": 1.034}, "r2scan_gap_at_one_k_point_ev": 2.347, "largest_force_left_ev_angstrom": 0.112, "structure_from_learned_potential": {"lattice_angstrom": [[9.567, 5.524, 0.0], [-9.567, 5.524, 0.0], [0.0, 0.0, 44.884]], "sites_fractional": [["Ga", 0.0097, 0.4994, 0.6253], ["Ga", 0.172, 0.8312, 0.6268], ["Ga", 0.0078, 0.0009, 0.6255], ["Ga", 0.1729, 0.3338, 0.6266], ["Ga", 0.3376, 0.6655, 0.6242], ["Ga", 0.3361, 0.1688, 0.6249], ["Ga", 0.5043, 0.5072, 0.624], ["Ga", 0.6759, 0.8409, 0.6256], ["Ga", 0.5013, 0.9967, 0.6243], ["Ga", 0.6702, 0.3363, 0.6169], ["Ga", 0.8368, 0.6696, 0.6244], ["Ga", 0.8351, 0.1717, 0.6269], ["N", 0.1708, 0.6677, 0.6105], ["N", 0.3353, 0.0006, 0.6116], ["N", 0.1719, 0.1695, 0.6106], ["N", 0.3354, 0.499, 0.6101], ["N", 0.5056, 0.8337, 0.6104], ["N", 0.5032, 0.3372, 0.6105], ["N", 0.6717, 0.671, 0.6102], ["N", 0.842, 0.0081, 0.6112], ["N", 0.6667, 0.1668, 0.6105], ["N", 0.8407, 0.5013, 0.611], ["N", 0.0064, 0.833, 0.6111], ["N", 0.0047, 0.3323, 0.6114], ["Ga", 0.1674, 0.6674, 0.5673], ["Ga", 0.3328, 0.9995, 0.5677], ["Ga", 0.1666, 0.1673, 0.5675], ["Ga", 0.3326, 0.4994, 0.5671], ["Ga", 0.501, 0.8328, 0.5672], ["Ga", 0.4983, 0.3336, 0.5663], ["Ga", 0.6673, 0.6678, 0.5672], ["Ga", 0.8348, 0.0012, 0.5679], ["Ga", 0.667, 0.1646, 0.5664], ["Ga", 0.8366, 0.5024, 0.5665], ["Ga", 0.0017, 0.8341, 0.5676], ["Ga", 0.0008, 0.3327, 0.5679], ["N", 0.0, 0.5, 0.553], ["N", 0.1667, 0.8333, 0.553], ["N", 0.0, 0.0, 0.553], ["N", 0.1667, 0.3333, 0.553], ["N", 0.3333, 0.6667, 0.553], ["N", 0.3333, 0.1667, 0.553], ["N", 0.5, 0.5, 0.553], ["N", 0.6667, 0.8333, 0.553], ["N", 0.5, 0.0, 0.553], ["N", 0.6667, 0.3333, 0.553], ["N", 0.8333, 0.6667, 0.553], ["N", 0.8333, 0.1667, 0.553], ["Ga", 0.0, 0.5, 0.5094], ["Ga", 0.1667, 0.8333, 0.5094], ["Ga", 0.0, 0.0, 0.5094], ["Ga", 0.1667, 0.3333, 0.5094], ["Ga", 0.3333, 0.6667, 0.5094], ["Ga", 0.3333, 0.1667, 0.5094], ["Ga", 0.5, 0.5, 0.5094], ["Ga", 0.6667, 0.8333, 0.5094], ["Ga", 0.5, 0.0, 0.5094], ["Ga", 0.6667, 0.3333, 0.5094], ["Ga", 0.8333, 0.6667, 0.5094], ["Ga", 0.8333, 0.1667, 0.5094], ["N", 0.1667, 0.6667, 0.4951], ["N", 0.3333, 1.0, 0.4951], ["N", 0.1667, 0.1667, 0.4951], ["N", 0.3333, 0.5, 0.4951], ["N", 0.5, 0.8333, 0.4951], ["N", 0.5, 0.3333, 0.4951], ["N", 0.6667, 0.6667, 0.4951], ["N", 0.8333, 1.0, 0.4951], ["N", 0.6667, 0.1667, 0.4951], ["N", 0.8333, 0.5, 0.4951], ["N", 0.0, 0.8333, 0.4951], ["N", 1.0, 0.3333, 0.4951], ["Ga", 0.1667, 0.6667, 0.4515], ["Ga", 0.3333, 1.0, 0.4515], ["Ga", 0.1667, 0.1667, 0.4515], ["Ga", 0.3333, 0.5, 0.4515], ["Ga", 0.5, 0.8333, 0.4515], ["Ga", 0.5, 0.3333, 0.4515], ["Ga", 0.6667, 0.6667, 0.4515], ["Ga", 0.8333, 1.0, 0.4515], ["Ga", 0.6667, 0.1667, 0.4515], ["Ga", 0.8333, 0.5, 0.4515], ["Ga", 0.0, 0.8333, 0.4515], ["Ga", 1.0, 0.3333, 0.4515], ["N", 0.0, 0.5, 0.4373], ["N", 0.1667, 0.8333, 0.4373], ["N", 0.0, 0.0, 0.4373], ["N", 0.1667, 0.3333, 0.4373], ["N", 0.3333, 0.6667, 0.4373], ["N", 0.3333, 0.1667, 0.4373], ["N", 0.5, 0.5, 0.4373], ["N", 0.6667, 0.8333, 0.4373], ["N", 0.5, 0.0, 0.4373], ["N", 0.6667, 0.3333, 0.4373], ["N", 0.8333, 0.6667, 0.4373], ["N", 0.8333, 0.1667, 0.4373], ["Ga", 0.0, 0.5, 0.3937], ["Ga", 0.1667, 0.8333, 0.3937], ["Ga", 0.0, 0.0, 0.3937], ["Ga", 0.1667, 0.3333, 0.3937], ["Ga", 0.3333, 0.6667, 0.3937], ["Ga", 0.3333, 0.1667, 0.3937], ["Ga", 0.5, 0.5, 0.3937], ["Ga", 0.6667, 0.8333, 0.3937], ["Ga", 0.5, 0.0, 0.3937], ["Ga", 0.6667, 0.3333, 0.3937], ["Ga", 0.8333, 0.6667, 0.3937], ["Ga", 0.8333, 0.1667, 0.3937], ["N", 0.1667, 0.6667, 0.3794], ["N", 0.3333, 1.0, 0.3794], ["N", 0.1667, 0.1667, 0.3794], ["N", 0.3333, 0.5, 0.3794], ["N", 0.5, 0.8333, 0.3794], ["N", 0.5, 0.3333, 0.3794], ["N", 0.6667, 0.6667, 0.3794], ["N", 0.8333, 1.0, 0.3794], ["N", 0.6667, 0.1667, 0.3794], ["N", 0.8333, 0.5, 0.3794], ["N", 0.0, 0.8333, 0.3794], ["N", 1.0, 0.3333, 0.3794], ["H", 0.3333, 1.0, 0.3567], ["H", 0.1667, 0.1667, 0.3567], ["H", 0.3333, 0.5, 0.3567], ["H", 0.5, 0.8333, 0.3567], ["H", 0.6667, 0.6667, 0.3567], ["H", 0.6667, 0.1667, 0.3567], ["H", 0.8333, 0.5, 0.3567], ["H", 0.0, 0.8333, 0.3567], ["H", 1.0, 0.3333, 0.3567], ["Ga", 0.9959, 0.5007, 0.0023], ["Ga", 0.1659, 0.8344, 0.0021], ["Ga", 0.9976, 0.9991, 0.0074], ["Ga", 0.1629, 0.337, 0.002], ["Ga", 0.3291, 0.6662, 0.9988], ["Ga", 0.3315, 0.165, 0.9976], ["Ga", 0.4953, 0.4985, 0.9989], ["Ga", 0.6628, 0.8344, 0.9984], ["Ga", 0.4981, 0.9982, 0.001], ["Ga", 0.6641, 0.3314, 0.9967], ["Ga", 0.8283, 0.6631, 0.998], ["Ga", 0.8324, 0.1702, 0.9992], ["N", 0.1653, 0.6673, 0.015], ["N", 0.3326, 0.0031, 0.0147], ["N", 0.1661, 0.1673, 0.0138], ["N", 0.332, 0.5008, 0.0146], ["N", 0.4971, 0.8317, 0.0145], ["N", 0.4952, 0.3315, 0.0128], ["N", 0.6634, 0.6669, 0.0129], ["N", 0.8305, 0.0009, 0.0136], ["N", 0.6651, 0.1664, 0.0138], ["N", 0.8274, 0.4984, 0.0144], ["N", 0.9947, 0.8306, 0.0147], ["N", 0.9957, 0.333, 0.0156], ["Ga", 0.1674, 0.6664, 0.0581], ["Ga", 0.334, 0.0013, 0.0579], ["Ga", 0.1691, 0.1684, 0.0584], ["Ga", 0.3344, 0.5012, 0.0578], ["Ga", 0.4994, 0.8328, 0.0576], ["Ga", 0.5, 0.3333, 0.0567], ["Ga", 0.6662, 0.6666, 0.0568], ["Ga", 0.8307, 0.0001, 0.0582], ["Ga", 0.6666, 0.1676, 0.0572], ["Ga", 0.8316, 0.4992, 0.0575], ["Ga", 0.9988, 0.8307, 0.0587], ["Ga", 0.9991, 0.3331, 0.0584], ["N", 0.0, 0.5, 0.0721], ["N", 0.1667, 0.8333, 0.0721], ["N", 0.0, 0.0, 0.0721], ["N", 0.1667, 0.3333, 0.0721], ["N", 0.3333, 0.6667, 0.0721], ["N", 0.3333, 0.1667, 0.0721], ["N", 0.5, 0.5, 0.0721], ["N", 0.6667, 0.8333, 0.0721], ["N", 0.5, 0.0, 0.0721], ["N", 0.6667, 0.3333, 0.0721], ["N", 0.8333, 0.6667, 0.0721], ["N", 0.8333, 0.1667, 0.0721], ["Ga", 0.0, 0.5, 0.1157], ["Ga", 0.1667, 0.8333, 0.1157], ["Ga", 0.0, 0.0, 0.1157], ["Ga", 0.1667, 0.3333, 0.1157], ["Ga", 0.3333, 0.6667, 0.1157], ["Ga", 0.3333, 0.1667, 0.1157], ["Ga", 0.5, 0.5, 0.1157], ["Ga", 0.6667, 0.8333, 0.1157], ["Ga", 0.5, 0.0, 0.1157], ["Ga", 0.6667, 0.3333, 0.1157], ["Ga", 0.8333, 0.6667, 0.1157], ["Ga", 0.8333, 0.1667, 0.1157], ["N", 0.1667, 0.6667, 0.13], ["N", 0.3333, 1.0, 0.13], ["N", 0.1667, 0.1667, 0.13], ["N", 0.3333, 0.5, 0.13], ["N", 0.5, 0.8333, 0.13], ["N", 0.5, 0.3333, 0.13], ["N", 0.6667, 0.6667, 0.13], ["N", 0.8333, 1.0, 0.13], ["N", 0.6667, 0.1667, 0.13], ["N", 0.8333, 0.5, 0.13], ["N", 0.0, 0.8333, 0.13], ["N", 1.0, 0.3333, 0.13], ["Ga", 0.1667, 0.6667, 0.1736], ["Ga", 0.3333, 1.0, 0.1736], ["Ga", 0.1667, 0.1667, 0.1736], ["Ga", 0.3333, 0.5, 0.1736], ["Ga", 0.5, 0.8333, 0.1736], ["Ga", 0.5, 0.3333, 0.1736], ["Ga", 0.6667, 0.6667, 0.1736], ["Ga", 0.8333, 1.0, 0.1736], ["Ga", 0.6667, 0.1667, 0.1736], ["Ga", 0.8333, 0.5, 0.1736], ["Ga", 0.0, 0.8333, 0.1736], ["Ga", 1.0, 0.3333, 0.1736], ["N", 0.0, 0.5, 0.1879], ["N", 0.1667, 0.8333, 0.1879], ["N", 0.0, 0.0, 0.1879], ["N", 0.1667, 0.3333, 0.1879], ["N", 0.3333, 0.6667, 0.1879], ["N", 0.3333, 0.1667, 0.1879], ["N", 0.5, 0.5, 0.1879], ["N", 0.6667, 0.8333, 0.1879], ["N", 0.5, 0.0, 0.1879], ["N", 0.6667, 0.3333, 0.1879], ["N", 0.8333, 0.6667, 0.1879], ["N", 0.8333, 0.1667, 0.1879], ["Ga", 0.0, 0.5, 0.2315], ["Ga", 0.1667, 0.8333, 0.2315], ["Ga", 0.0, 0.0, 0.2315], ["Ga", 0.1667, 0.3333, 0.2315], ["Ga", 0.3333, 0.6667, 0.2315], ["Ga", 0.3333, 0.1667, 0.2315], ["Ga", 0.5, 0.5, 0.2315], ["Ga", 0.6667, 0.8333, 0.2315], ["Ga", 0.5, 0.0, 0.2315], ["Ga", 0.6667, 0.3333, 0.2315], ["Ga", 0.8333, 0.6667, 0.2315], ["Ga", 0.8333, 0.1667, 0.2315], ["N", 0.1667, 0.6667, 0.2457], ["N", 0.3333, 1.0, 0.2457], ["N", 0.1667, 0.1667, 0.2457], ["N", 0.3333, 0.5, 0.2457], ["N", 0.5, 0.8333, 0.2457], ["N", 0.5, 0.3333, 0.2457], ["N", 0.6667, 0.6667, 0.2457], ["N", 0.8333, 1.0, 0.2457], ["N", 0.6667, 0.1667, 0.2457], ["N", 0.8333, 0.5, 0.2457], ["N", 0.0, 0.8333, 0.2457], ["N", 1.0, 0.3333, 0.2457], ["H", 0.3333, 1.0, 0.2684], ["H", 0.1667, 0.1667, 0.2684], ["H", 0.3333, 0.5, 0.2684], ["H", 0.5, 0.8333, 0.2684], ["H", 0.6667, 0.6667, 0.2684], ["H", 0.6667, 0.1667, 0.2684], ["H", 0.8333, 0.5, 0.2684], ["H", 0.0, 0.8333, 0.2684], ["H", 1.0, 0.3333, 0.2684], ["O", 0.2476, 0.5738, 0.7804], ["O", 0.7783, 0.799, 0.7805], ["Tb", 0.6419, 0.8187, 0.869], ["Tb", 0.6789, 0.6823, 0.6922], ["O", 0.0148, 0.2452, 0.7211], ["Tb", 0.1123, 0.8225, 0.8255], ["O", 0.1495, 0.3375, 0.9615], ["Zr", 0.1205, 0.4326, 0.6983], ["O", 0.2559, 0.4121, 0.8422], ["O", 0.6972, 0.9427, 0.8268], ["O", 0.3235, 0.2143, 0.7814], ["Zr", 0.377, 0.8156, 0.6927], ["O", 0.1279, 0.2874, 0.7894], ["O", 0.8126, 0.181, 0.6672], ["O", 0.0997, 0.8041, 0.7283], ["O", 0.8423, 0.1841, 0.9581], ["O", 0.1922, 0.3434, 0.6681], ["O", 0.3213, 0.1945, 0.7259], ["O", 0.4877, 0.0817, 0.9042], ["Zr", 0.4893, 0.8919, 0.8117], ["O", 0.0282, 0.1228, 0.8405], ["O", 0.0896, 0.2548, 0.9059], ["O", 0.0009, 0.5021, 0.9614], ["O", 0.455, 0.3403, 0.8972], ["O", 0.6024, 0.6273, 0.8402], ["Tb", 0.4143, 0.0857, 0.7668], ["O", 0.2144, 0.8318, 0.9049], ["Tb", 0.8691, 0.2637, 0.751], ["Tb", 0.742, 0.3309, 0.8114], ["Zr", 0.1248, 0.451, 0.8166], ["O", 0.3075, 0.1477, 0.955], ["O", 0.8495, 0.2727, 0.9015], ["O", 0.8633, 0.5577, 0.8355], ["Tb", 0.2924, 0.3216, 0.9308], ["O", 0.4069, 0.9933, 0.7199], ["O", 0.8317, 0.6551, 0.6648], ["O", 0.7202, 0.0667, 0.7225], ["Zr", 0.3347, 0.9889, 0.9353], ["Zr", 0.8901, 0.9853, 0.8099], ["O", 0.6544, 0.848, 0.9577], ["O", 0.9693, 0.4699, 0.7249], ["O", 0.5046, 0.8271, 0.9054], ["Zr", 0.686, 0.9077, 0.7501], ["O", 0.2416, 0.6355, 0.7214], ["Tb", 0.887, 0.0487, 0.6905], ["Tb", 0.6631, 0.49, 0.9291], ["O", 0.1858, 0.82, 0.6691], ["O", 0.056, 0.0129, 0.7824], ["Tb", 0.6629, 0.0561, 0.9258], ["Zr", 0.3892, 0.6084, 0.746], ["Tb", 0.6112, 0.1568, 0.6976], ["Zr", 0.4487, 0.4806, 0.8681], ["Zr", 0.238, 0.2154, 0.8216], ["O", 0.0296, 0.4984, 0.6662], ["Zr", 0.8951, 0.4604, 0.8722], ["Zr", 0.4007, 0.3539, 0.6941], ["Tb", 0.66, 0.4496, 0.7436], ["O", 0.4855, 0.9907, 0.9599], ["Zr", 0.9505, 0.8372, 0.7505], ["O", 0.5859, 0.3477, 0.6992], ["Tb", 0.0999, 0.6367, 0.7612], ["O", 0.505, 0.514, 0.665], ["O", 0.4316, 0.784, 0.848], ["O", 0.3349, 0.6599, 0.9582], ["O", 0.5127, 0.7898, 0.7758], ["O", 0.3452, 0.1857, 0.6659], ["O", 0.1676, 0.8478, 0.9618], ["O", 0.9099, 0.8354, 0.8339], ["O", 0.2718, 0.4095, 0.726], ["O", 0.9449, 0.3266, 0.8433], ["O", 0.4313, 0.3259, 0.8391], ["Tb", 0.2015, 0.0042, 0.6957], ["O", 0.6521, 0.3289, 0.9568], ["O", 0.7115, 0.8592, 0.6654], ["O", 0.3004, 0.8717, 0.7921], ["O", 0.0545, 0.0258, 0.7259], ["O", 0.3386, 0.525, 0.9009], ["O", 0.7895, 0.0107, 0.8907], ["O", 0.8228, 0.0713, 0.7759], ["O", 0.6727, 0.4666, 0.7913], ["O", 0.5289, 0.5406, 0.7304], ["O", 0.9836, 0.7251, 0.7849], ["O", 0.2503, 0.0473, 0.8392], ["O", 0.6505, 0.2436, 0.7531], ["Tb", 0.0216, 0.6746, 0.9329], ["Zr", 0.9462, 0.1841, 0.8747], ["O", 0.8464, 0.5653, 0.9004], ["O", 0.4973, 0.9835, 0.6654], ["O", 0.5449, 0.1012, 0.8108], ["O", 0.8345, 0.6575, 0.9575], ["Zr", 0.7633, 0.646, 0.8153], ["Tb", 0.9803, 0.6395, 0.6929], ["Tb", 0.4705, 0.1753, 0.863], ["O", 0.9547, 0.425, 0.7872], ["O", 0.7996, 0.8631, 0.7232], ["O", 0.8261, 0.642, 0.7264], ["O", 0.0338, 0.0041, 0.6657], ["Tb", 0.2734, 0.6835, 0.8846], ["O", 0.5137, 0.7763, 0.7181], ["O", 0.1326, 0.6205, 0.8422], ["O", 0.4846, 0.498, 0.9566], ["Zr", 0.0025, 0.3531, 0.9354], ["Zr", 0.1653, 0.2005, 0.7517], ["Zr", 0.4989, 0.6862, 0.9349], ["O", 0.0658, 0.5239, 0.9037], ["O", 0.3369, 0.6652, 0.6646], ["O", 0.6929, 0.311, 0.8585], ["O", 0.6059, 0.6372, 0.8998]]}, "structure_after_r2scan": {"lattice_angstrom": [[9.567, 5.524, 0.0], [-9.567, 5.524, 0.0], [0.0, 0.0, 44.884]], "sites_fractional": [["Ga", 0.0098, 0.4989, 0.6254], ["Ga", 0.1717, 0.8306, 0.6269], ["Ga", 0.0082, 0.0006, 0.6255], ["Ga", 0.1728, 0.3336, 0.6267], ["Ga", 0.3377, 0.6655, 0.6244], ["Ga", 0.3363, 0.1687, 0.6251], ["Ga", 0.5039, 0.5065, 0.6242], ["Ga", 0.6759, 0.8405, 0.6258], ["Ga", 0.501, 0.9962, 0.6245], ["Ga", 0.6704, 0.3363, 0.6173], ["Ga", 0.8367, 0.6689, 0.6245], ["Ga", 0.835, 0.1714, 0.627], ["N", 0.171, 0.6674, 0.6105], ["N", 0.3352, 0.0004, 0.6116], ["N", 0.1724, 0.1695, 0.6106], ["N", 0.3353, 0.499, 0.6102], ["N", 0.5058, 0.8336, 0.6104], ["N", 0.5034, 0.3372, 0.6105], ["N", 0.6714, 0.6705, 0.6103], ["N", 0.8422, 0.0077, 0.6113], ["N", 0.6665, 0.1665, 0.6106], ["N", 0.841, 0.501, 0.6109], ["N", 0.0064, 0.8325, 0.611], ["N", 0.0047, 0.332, 0.6113], ["Ga", 0.1675, 0.6674, 0.5674], ["Ga", 0.3327, 0.9995, 0.5678], ["Ga", 0.1667, 0.1674, 0.5676], ["Ga", 0.3326, 0.4994, 0.5673], ["Ga", 0.501, 0.8327, 0.5674], ["Ga", 0.4983, 0.3337, 0.5665], ["Ga", 0.6672, 0.6679, 0.5673], ["Ga", 0.8349, 0.0012, 0.568], ["Ga", 0.6669, 0.1646, 0.5666], ["Ga", 0.8367, 0.5023, 0.5667], ["Ga", 0.0017, 0.834, 0.5677], ["Ga", 0.001, 0.3327, 0.568], ["N", 0.0, 0.5, 0.553], ["N", 0.1667, 0.8333, 0.553], ["N", 0.0, 0.0, 0.553], ["N", 0.1667, 0.3333, 0.553], ["N", 0.3333, 0.6667, 0.553], ["N", 0.3333, 0.1667, 0.553], ["N", 0.5, 0.5, 0.553], ["N", 0.6667, 0.8333, 0.553], ["N", 0.5, 0.0, 0.553], ["N", 0.6667, 0.3333, 0.553], ["N", 0.8333, 0.6667, 0.553], ["N", 0.8333, 0.1667, 0.553], ["Ga", 0.0, 0.5, 0.5094], ["Ga", 0.1667, 0.8333, 0.5094], ["Ga", 0.0, 0.0, 0.5094], ["Ga", 0.1667, 0.3333, 0.5094], ["Ga", 0.3333, 0.6667, 0.5094], ["Ga", 0.3333, 0.1667, 0.5094], ["Ga", 0.5, 0.5, 0.5094], ["Ga", 0.6667, 0.8333, 0.5094], ["Ga", 0.5, 0.0, 0.5094], ["Ga", 0.6667, 0.3333, 0.5094], ["Ga", 0.8333, 0.6667, 0.5094], ["Ga", 0.8333, 0.1667, 0.5094], ["N", 0.1667, 0.6667, 0.4951], ["N", 0.3333, 1.0, 0.4951], ["N", 0.1667, 0.1667, 0.4951], ["N", 0.3333, 0.5, 0.4951], ["N", 0.5, 0.8333, 0.4951], ["N", 0.5, 0.3333, 0.4951], ["N", 0.6667, 0.6667, 0.4951], ["N", 0.8333, 1.0, 0.4951], ["N", 0.6667, 0.1667, 0.4951], ["N", 0.8333, 0.5, 0.4951], ["N", 0.0, 0.8333, 0.4951], ["N", 1.0, 0.3333, 0.4951], ["Ga", 0.1667, 0.6667, 0.4515], ["Ga", 0.3333, 1.0, 0.4515], ["Ga", 0.1667, 0.1667, 0.4515], ["Ga", 0.3333, 0.5, 0.4515], ["Ga", 0.5, 0.8333, 0.4515], ["Ga", 0.5, 0.3333, 0.4515], ["Ga", 0.6667, 0.6667, 0.4515], ["Ga", 0.8333, 1.0, 0.4515], ["Ga", 0.6667, 0.1667, 0.4515], ["Ga", 0.8333, 0.5, 0.4515], ["Ga", 0.0, 0.8333, 0.4515], ["Ga", 1.0, 0.3333, 0.4515], ["N", 0.0, 0.5, 0.4373], ["N", 0.1667, 0.8333, 0.4373], ["N", 0.0, 0.0, 0.4373], ["N", 0.1667, 0.3333, 0.4373], ["N", 0.3333, 0.6667, 0.4373], ["N", 0.3333, 0.1667, 0.4373], ["N", 0.5, 0.5, 0.4373], ["N", 0.6667, 0.8333, 0.4373], ["N", 0.5, 0.0, 0.4373], ["N", 0.6667, 0.3333, 0.4373], ["N", 0.8333, 0.6667, 0.4373], ["N", 0.8333, 0.1667, 0.4373], ["Ga", 0.0, 0.5, 0.3937], ["Ga", 0.1667, 0.8333, 0.3937], ["Ga", 0.0, 0.0, 0.3937], ["Ga", 0.1667, 0.3333, 0.3937], ["Ga", 0.3333, 0.6667, 0.3937], ["Ga", 0.3333, 0.1667, 0.3937], ["Ga", 0.5, 0.5, 0.3937], ["Ga", 0.6667, 0.8333, 0.3937], ["Ga", 0.5, 0.0, 0.3937], ["Ga", 0.6667, 0.3333, 0.3937], ["Ga", 0.8333, 0.6667, 0.3937], ["Ga", 0.8333, 0.1667, 0.3937], ["N", 0.1667, 0.6667, 0.3794], ["N", 0.3333, 1.0, 0.3794], ["N", 0.1667, 0.1667, 0.3794], ["N", 0.3333, 0.5, 0.3794], ["N", 0.5, 0.8333, 0.3794], ["N", 0.5, 0.3333, 0.3794], ["N", 0.6667, 0.6667, 0.3794], ["N", 0.8333, 1.0, 0.3794], ["N", 0.6667, 0.1667, 0.3794], ["N", 0.8333, 0.5, 0.3794], ["N", 0.0, 0.8333, 0.3794], ["N", 1.0, 0.3333, 0.3794], ["H", 0.3333, 1.0, 0.3567], ["H", 0.1667, 0.1667, 0.3567], ["H", 0.3333, 0.5, 0.3567], ["H", 0.5, 0.8333, 0.3567], ["H", 0.6667, 0.6667, 0.3567], ["H", 0.6667, 0.1667, 0.3567], ["H", 0.8333, 0.5, 0.3567], ["H", 0.0, 0.8333, 0.3567], ["H", 1.0, 0.3333, 0.3567], ["Ga", 0.9959, 0.5008, 0.0022], ["Ga", 0.1662, 0.8349, 0.0021], ["Ga", 0.9977, 0.9993, 0.0071], ["Ga", 0.1627, 0.3373, 0.002], ["Ga", 0.3296, 0.6665, 0.9987], ["Ga", 0.3314, 0.1651, 0.9976], ["Ga", 0.4953, 0.4988, 0.999], ["Ga", 0.6626, 0.8342, 0.9985], ["Ga", 0.4978, 0.9982, 0.001], ["Ga", 0.664, 0.3314, 0.9969], ["Ga", 0.8279, 0.6628, 0.9981], ["Ga", 0.8322, 0.1703, 0.9993], ["N", 0.1655, 0.6676, 0.0149], ["N", 0.3328, 0.0035, 0.0148], ["N", 0.1661, 0.1677, 0.0138], ["N", 0.3318, 0.5011, 0.0146], ["N", 0.4971, 0.832, 0.0146], ["N", 0.4953, 0.3318, 0.0129], ["N", 0.6633, 0.667, 0.013], ["N", 0.8307, 0.001, 0.0137], ["N", 0.665, 0.1662, 0.0139], ["N", 0.8276, 0.4985, 0.0145], ["N", 0.9948, 0.8308, 0.0147], ["N", 0.9957, 0.3332, 0.0157], ["Ga", 0.1674, 0.6664, 0.058], ["Ga", 0.3342, 0.0014, 0.0579], ["Ga", 0.1691, 0.1685, 0.0582], ["Ga", 0.3344, 0.5013, 0.0576], ["Ga", 0.4992, 0.8328, 0.0575], ["Ga", 0.5, 0.3334, 0.0566], ["Ga", 0.6662, 0.6665, 0.0568], ["Ga", 0.8307, 0.0001, 0.0581], ["Ga", 0.6664, 0.1675, 0.0572], ["Ga", 0.8316, 0.4992, 0.0574], ["Ga", 0.9987, 0.8307, 0.0585], ["Ga", 0.999, 0.3332, 0.0584], ["N", 0.0, 0.5, 0.0721], ["N", 0.1667, 0.8333, 0.0721], ["N", 0.0, 0.0, 0.0721], ["N", 0.1667, 0.3333, 0.0721], ["N", 0.3333, 0.6667, 0.0721], ["N", 0.3333, 0.1667, 0.0721], ["N", 0.5, 0.5, 0.0721], ["N", 0.6667, 0.8333, 0.0721], ["N", 0.5, 0.0, 0.0721], ["N", 0.6667, 0.3333, 0.0721], ["N", 0.8333, 0.6667, 0.0721], ["N", 0.8333, 0.1667, 0.0721], ["Ga", 0.0, 0.5, 0.1157], ["Ga", 0.1667, 0.8333, 0.1157], ["Ga", 0.0, 0.0, 0.1157], ["Ga", 0.1667, 0.3333, 0.1157], ["Ga", 0.3333, 0.6667, 0.1157], ["Ga", 0.3333, 0.1667, 0.1157], ["Ga", 0.5, 0.5, 0.1157], ["Ga", 0.6667, 0.8333, 0.1157], ["Ga", 0.5, 0.0, 0.1157], ["Ga", 0.6667, 0.3333, 0.1157], ["Ga", 0.8333, 0.6667, 0.1157], ["Ga", 0.8333, 0.1667, 0.1157], ["N", 0.1667, 0.6667, 0.13], ["N", 0.3333, 1.0, 0.13], ["N", 0.1667, 0.1667, 0.13], ["N", 0.3333, 0.5, 0.13], ["N", 0.5, 0.8333, 0.13], ["N", 0.5, 0.3333, 0.13], ["N", 0.6667, 0.6667, 0.13], ["N", 0.8333, 1.0, 0.13], ["N", 0.6667, 0.1667, 0.13], ["N", 0.8333, 0.5, 0.13], ["N", 0.0, 0.8333, 0.13], ["N", 1.0, 0.3333, 0.13], ["Ga", 0.1667, 0.6667, 0.1736], ["Ga", 0.3333, 1.0, 0.1736], ["Ga", 0.1667, 0.1667, 0.1736], ["Ga", 0.3333, 0.5, 0.1736], ["Ga", 0.5, 0.8333, 0.1736], ["Ga", 0.5, 0.3333, 0.1736], ["Ga", 0.6667, 0.6667, 0.1736], ["Ga", 0.8333, 1.0, 0.1736], ["Ga", 0.6667, 0.1667, 0.1736], ["Ga", 0.8333, 0.5, 0.1736], ["Ga", 0.0, 0.8333, 0.1736], ["Ga", 1.0, 0.3333, 0.1736], ["N", 0.0, 0.5, 0.1879], ["N", 0.1667, 0.8333, 0.1879], ["N", 0.0, 0.0, 0.1879], ["N", 0.1667, 0.3333, 0.1879], ["N", 0.3333, 0.6667, 0.1879], ["N", 0.3333, 0.1667, 0.1879], ["N", 0.5, 0.5, 0.1879], ["N", 0.6667, 0.8333, 0.1879], ["N", 0.5, 0.0, 0.1879], ["N", 0.6667, 0.3333, 0.1879], ["N", 0.8333, 0.6667, 0.1879], ["N", 0.8333, 0.1667, 0.1879], ["Ga", 0.0, 0.5, 0.2315], ["Ga", 0.1667, 0.8333, 0.2315], ["Ga", 0.0, 0.0, 0.2315], ["Ga", 0.1667, 0.3333, 0.2315], ["Ga", 0.3333, 0.6667, 0.2315], ["Ga", 0.3333, 0.1667, 0.2315], ["Ga", 0.5, 0.5, 0.2315], ["Ga", 0.6667, 0.8333, 0.2315], ["Ga", 0.5, 0.0, 0.2315], ["Ga", 0.6667, 0.3333, 0.2315], ["Ga", 0.8333, 0.6667, 0.2315], ["Ga", 0.8333, 0.1667, 0.2315], ["N", 0.1667, 0.6667, 0.2457], ["N", 0.3333, 1.0, 0.2457], ["N", 0.1667, 0.1667, 0.2457], ["N", 0.3333, 0.5, 0.2457], ["N", 0.5, 0.8333, 0.2457], ["N", 0.5, 0.3333, 0.2457], ["N", 0.6667, 0.6667, 0.2457], ["N", 0.8333, 1.0, 0.2457], ["N", 0.6667, 0.1667, 0.2457], ["N", 0.8333, 0.5, 0.2457], ["N", 0.0, 0.8333, 0.2457], ["N", 1.0, 0.3333, 0.2457], ["H", 0.3333, 1.0, 0.2684], ["H", 0.1667, 0.1667, 0.2684], ["H", 0.3333, 0.5, 0.2684], ["H", 0.5, 0.8333, 0.2684], ["H", 0.6667, 0.6667, 0.2684], ["H", 0.6667, 0.1667, 0.2684], ["H", 0.8333, 0.5, 0.2684], ["H", 0.0, 0.8333, 0.2684], ["H", 1.0, 0.3333, 0.2684], ["O", 0.2485, 0.5732, 0.7805], ["O", 0.7775, 0.7994, 0.7806], ["Tb", 0.643, 0.8182, 0.869], ["Tb", 0.6781, 0.6811, 0.6924], ["O", 0.0144, 0.2453, 0.7212], ["Tb", 0.1121, 0.8211, 0.8259], ["O", 0.1481, 0.3376, 0.9616], ["Zr", 0.1196, 0.4316, 0.6983], ["O", 0.2549, 0.4126, 0.8425], ["O", 0.698, 0.9449, 0.8268], ["O", 0.3224, 0.2138, 0.7815], ["Zr", 0.3783, 0.8151, 0.6929], ["O", 0.1268, 0.2871, 0.7895], ["O", 0.8119, 0.181, 0.6671], ["O", 0.1006, 0.806, 0.7286], ["O", 0.8422, 0.1833, 0.9583], ["O", 0.1901, 0.3416, 0.668], ["O", 0.3226, 0.1949, 0.7262], ["O", 0.4877, 0.0829, 0.9046], ["Zr", 0.4886, 0.8917, 0.8117], ["O", 0.0276, 0.1231, 0.8407], ["O", 0.0873, 0.2538, 0.906], ["O", 0.9998, 0.5011, 0.9615], ["O", 0.4548, 0.3398, 0.8969], ["O", 0.6032, 0.6259, 0.8401], ["Tb", 0.4135, 0.0848, 0.767], ["O", 0.2146, 0.831, 0.905], ["Tb", 0.8683, 0.2633, 0.7513], ["Tb", 0.7421, 0.3295, 0.8115], ["Zr", 0.1249, 0.4505, 0.8164], ["O", 0.3078, 0.1482, 0.9554], ["O", 0.8478, 0.2718, 0.9016], ["O", 0.8642, 0.5591, 0.8358], ["Tb", 0.2911, 0.321, 0.9305], ["O", 0.4067, 0.9917, 0.7197], ["O", 0.8303, 0.6531, 0.6647], ["O", 0.7192, 0.0657, 0.7227], ["Zr", 0.3342, 0.9891, 0.9353], ["Zr", 0.8895, 0.985, 0.81], ["O", 0.6539, 0.8461, 0.9579], ["O", 0.9698, 0.4698, 0.7249], ["O", 0.5051, 0.8274, 0.9055], ["Zr", 0.6858, 0.9067, 0.7503], ["O", 0.2415, 0.6357, 0.7213], ["Tb", 0.8877, 0.0488, 0.6908], ["Tb", 0.6619, 0.488, 0.9289], ["O", 0.185, 0.8186, 0.6689], ["O", 0.0554, 0.0136, 0.7824], ["Tb", 0.6627, 0.0573, 0.9256], ["Zr", 0.3884, 0.6079, 0.746], ["Tb", 0.6114, 0.1567, 0.6976], ["Zr", 0.4481, 0.4798, 0.8677], ["Zr", 0.2362, 0.2146, 0.8215], ["O", 0.0286, 0.4966, 0.6661], ["Zr", 0.8947, 0.4605, 0.8721], ["Zr", 0.4008, 0.3537, 0.6943], ["Tb", 0.6607, 0.4502, 0.7439], ["O", 0.484, 0.9906, 0.96], ["Zr", 0.9511, 0.8387, 0.7505], ["O", 0.5864, 0.349, 0.6991], ["Tb", 0.0999, 0.6373, 0.7615], ["O", 0.5029, 0.5128, 0.665], ["O", 0.4336, 0.785, 0.8479], ["O", 0.3352, 0.6602, 0.9583], ["O", 0.5117, 0.7908, 0.7756], ["O", 0.3472, 0.1862, 0.6659], ["O", 0.1676, 0.8493, 0.962], ["O", 0.909, 0.836, 0.8343], ["O", 0.2706, 0.4089, 0.7259], ["O", 0.9438, 0.3273, 0.8432], ["O", 0.4298, 0.3259, 0.8389], ["Tb", 0.2024, 0.004, 0.6958], ["O", 0.6529, 0.3277, 0.9571], ["O", 0.7106, 0.8593, 0.6655], ["O", 0.2984, 0.8703, 0.7923], ["O", 0.055, 0.0273, 0.7258], ["O", 0.3391, 0.524, 0.9012], ["O", 0.791, 0.0107, 0.891], ["O", 0.8224, 0.0703, 0.776], ["O", 0.6725, 0.4662, 0.7918], ["O", 0.5275, 0.5389, 0.7307], ["O", 0.9822, 0.7259, 0.785], ["O", 0.2483, 0.0473, 0.8392], ["O", 0.6489, 0.2417, 0.7534], ["Tb", 0.0212, 0.6746, 0.9328], ["Zr", 0.9447, 0.1842, 0.8745], ["O", 0.846, 0.5657, 0.9003], ["O", 0.4965, 0.9825, 0.6653], ["O", 0.5433, 0.1009, 0.8112], ["O", 0.8327, 0.6561, 0.9577], ["Zr", 0.7649, 0.647, 0.8151], ["Tb", 0.9816, 0.6399, 0.693], ["Tb", 0.4696, 0.1741, 0.8627], ["O", 0.956, 0.4272, 0.7873], ["O", 0.8006, 0.8639, 0.7233], ["O", 0.8275, 0.6438, 0.7265], ["O", 0.034, 0.0025, 0.6656], ["Tb", 0.2735, 0.6823, 0.8845], ["O", 0.5142, 0.7751, 0.7181], ["O", 0.1345, 0.6209, 0.842], ["O", 0.4842, 0.4983, 0.9568], ["Zr", 0.0006, 0.3519, 0.9354], ["Zr", 0.1659, 0.2012, 0.7517], ["Zr", 0.4994, 0.6859, 0.9348], ["O", 0.0643, 0.5225, 0.9038], ["O", 0.3375, 0.6649, 0.6647], ["O", 0.6929, 0.3115, 0.8587], ["O", 0.6051, 0.6367, 0.9002]]}, "definitions": "The barrier for holes is the channel's valence edge less the insulator's, and that for electrons is the insulator's conduction edge less the channel's. By our own rule, the glass's valence edge passes over one filled level for every 20 anions, which in oxides usually puts it 0.2 to 0.7 eV under the highest, and with nitrogen can put it further. Its conduction edge passes over up to as many empty levels that are spread over fewer than ten atoms.", "run_times": ["r²SCAN and HSE06 on the channel's crystal in our DFT code (4 atoms): 11 s on 16 vCPUs (Intel Xeon).", "melt, quench and vibrations of the glass with PET-MAD, 6 runs (99 atoms): 1,735 to 2,112 s each on 4 vCPUs (AMD EPYC).", "r²SCAN relaxation of the glass in our DFT code, 6 runs (99 atoms): 148 to 785 s each on 16 vCPUs (AMD EPYC).", "levels of the glass in our DFT code, once with HSE06 and twice with dielectric-dependent PBE0, 6 runs (99 atoms): 229 to 512 s each on 16 vCPUs (AMD EPYC, Intel Xeon).", "melt and quench of the insulator on the channel with PET-MAD, 10 runs (276 atoms): 884 to 5,832 s each on 16 vCPUs (AMD EPYC, Intel Xeon).", "r²SCAN relaxation of the stack in our DFT code, 10 runs (366 atoms): 311 to 855 s each on 16 vCPUs (AMD EPYC, Intel Xeon)."]}